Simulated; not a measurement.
{"formula": "K3La2TbSe6", "space_group": "C2/m", "property": "relaxed structure and formation energy", "method": {"name": "r²SCAN+rVV10", "program": "our DFT code"}, "notes": ["A learned potential took the relaxation's first steps, and DFT finished it. No distortion of lower symmetry was looked for, except any that an order of spins or orbitals brings, so the crystal may be unstable against one.", "The hull is built from a list of measured and predicted phases of these elements, in the same method. Most of those were relaxed by a learned potential and then loosely by DFT, which in a few left the potential's cell as it was.", "A label such as K1 counts that element's sites, in the structure's order.", "The formation energy is relative to bcc K, double hcp La, hcp Tb (taken without spin, though weak 5d moments would lower that metal by about 20 meV per atom in r²SCAN with 4f frozen) and trigonal Se.", "Our list of phases has no other structure of this formula, so none was compared.", "Tb is calculated as trivalent, with its 4f electrons held in the core, so their moment and levels are left out. Its PAW file is pslibrary's, regenerated with an added f projector that was set by agreement with VASP.", "Holding 4f in the core leaves false steps in formation energy from one lanthanide to the next. The energy above the hull mostly cancels these steps. A frozen 4f shell overstates the lanthanides' contraction. In our r²SCAN tests against measured cells, insulators' volumes were typically 2% too large with Pr or Nd and 1 to 2% too small with Dy to Tm, against 0.5% too large with Y, La or Lu.", "The gap in r²SCAN+rVV10 is usually too narrow, but the 4f levels that are left out, above all Pr's and Tb's, can really lie inside a wide gap, and make the real one narrower still."], "structure": {"cell": {"a": 7.515, "b": 13.019, "c": 7.952, "beta": 108.39}, "sites": [["K", "2a", 0, 0, 0], ["K", "4g", 0, 0.3318, 0], ["La", "4h", 0, 0.1664, 0.5], ["Tb", "2d", 0, 0.5, 0.5], ["Se", "4i", 0.249, 0, 0.7133], ["Se", "8j", 0.2321, 0.3388, 0.7131]], "relaxed_in": "r²SCAN+rVV10", "before_relaxation": {"source": "a calculated one from the Alexandria database", "space_group": "C2/m", "cell": {"a": 7.575, "b": 13.121, "c": 8.089, "beta": 108.2}, "sites": [["K", "2a", 0, 0, 0], ["K", "4g", 0, 0.3324, 0], ["La", "4h", 0, 0.1665, 0.5], ["Tb", "2d", 0, 0.5, 0.5], ["Se", "4i", 0.2469, 0, 0.7094], ["Se", "8j", 0.2314, 0.3384, 0.7096]]}}, "values": {"formation_energy_eV_per_atom": -2.079, "energy_above_hull_meV_per_atom": 5, "band_gap_eV": 2.47, "gap_is_direct": false, "least_direct_gap_eV": 2.74, "density_g_per_cm3": 4.62, "volume_Å3_per_atom": 30.76, "magnetic_order_without_4f_moments": "none", "dimensions_of_bonding": 3, "is_polar": false, "nearest_neighbours_Å": {"Tb–Se": 2.91, "La–Se": 3.01, "K–Se": 3.28}, "neighbours": {"K1": "6 Se (4 at 3.28 and 2 at 3.38 Å) [KSe₆ octahedron, angles 80 to 100°]", "K2": "6 Se (2 at 3.28, 2 at 3.29 and 2 at 3.36 Å) [KSe₆ octahedron, angles 79 to 99°]", "La": "6 Se at 3.01 Å [LaSe₆ octahedron, angles 84 to 94°]", "Tb": "6 Se at 2.91 Å [TbSe₆ octahedron]", "Se1": "1 Tb at 2.91 Å, 2 La at 3.01 Å and 3 K (2 at 3.29 and 1 at 3.38 Å)", "Se2": "1 Tb at 2.91 Å, 2 La at 3.01 Å and 3 K (2 at 3.28 and 1 at 3.36 Å)"}, "lowest_mixture_of_other_formulas": [{"formula": "KLaSe2", "space_group": "R-3m", "share_of_atoms": 0.667, "formation_energy_eV_per_atom": -2.097, "structure_is_by_analogy": true}, {"formula": "KTbSe2", "space_group": "R-3m", "share_of_atoms": 0.333, "formation_energy_eV_per_atom": -2.06, "structure_is_by_analogy": true}], "energy_above_that_mixture_meV_per_atom": 5}, "notes_on_the_results": {"notes": ["Through its 6 Se, La shares edges with 3 La and 3 Tb. Through its 6 Se, Tb shares edges with 6 La. That count leaves out K.", "No moments survive from a start with parallel spins.", "The band gap is indirect, from Γ to the zone-boundary point k = (0, 1, 0). The least direct gap lies at the zone-boundary point k = (0.5, 0.5, −0.5). Here k is in the reciprocal axes of the conventional cell."], "on_the_method": {"known_error": "On compounds with a large volume per atom in our tests, it missed measured formation enthalpies by 0.06 eV per atom and volumes by 1.7% on average. Its competing phases and elements may have used any of our builds. Put on one zero, their energies agreed within 0.13 meV per atom in nine of ten, but about one magnetic run in fifty ended in another state."}}, "run_times": {"relaxation_and_ground_state": ["The learned potential PET-OMat, first guess at the structure, which DFT may not use (12 atoms): 8 s on 4 vCPUs (Intel Xeon).", "Our DFT code, r²SCAN+rVV10 single point (12 atoms, 3×3×3 k-mesh, spin-polarised): 11 s on 4 vCPUs (AMD EPYC).", "Our DFT code, r²SCAN+rVV10 single point (12 atoms, 108 k-points): 11 s on 16 vCPUs (Intel Xeon).", "Our DFT code, r²SCAN+rVV10 relaxation (12 atoms, 3×3×3 k-mesh, 5 steps): 16 s on 16 vCPUs (Intel Xeon).", "Our DFT code, r²SCAN+rVV10 single point with band energies, 2 runs (12 atoms, 3×3×3 k-mesh): 14 s (bands at 47 k-points) and 16 s (bands at 69 k-points) on 16 vCPUs (Intel Xeon).", "Our DFT code, r²SCAN+rVV10 single point with band energies (12 atoms, 3×3×3 k-mesh, bands at 15 k-points): 8 s on 4 vCPUs (AMD EPYC).", "Together these used 17 vCPU-minutes."]}}